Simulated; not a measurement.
{"formula": "BaZnF4", "space_group": "Cmc2_1", "property": "the elastic constants, and the bulk, shear and Young's moduli", "method": {"name": "small strains, starting from the crystal as relaxed in PBEsol", "program": "our DFT code", "run_in": "PBEsol", "as_run": ["Our DFT code strained the relaxed crystal, in PBEsol."], "by_quantity": ["bulk modulus: PBEsol, Hill's mean"], "in_general": "The cell is strained slightly along each independent direction, its atoms are relaxed, and the elastic constants are read from the stresses, in the ground state's own method and magnetic order. The moduli are Hill's means for a dense polycrystal at 0 K. They say how a perfect crystal gives at first, and nothing of when it yields or breaks. Our DFT code, VASP or ABINIT gives the forces and stresses, and our own scripts fit the constants to them. Outside our DFT code they also relax the atoms, and they correct VASP's stress for its cutoff."}, "notes": ["Our DFT code strained the relaxed crystal, in PBEsol."], "values": {"bulk_modulus_in_GPa": 61, "shear_modulus_in_GPa": 25, "Young's_modulus_in_GPa": 66}, "structure": {"cell": {"a": 4.171, "b": 14.568, "c": 5.824}, "sites": [["Ba", "4a", 0, 0.1491, 0], ["Zn", "4a", 0, 0.4136, 0.0431], ["F", "4a", 0, 0.0779, 0.5604], ["F", "4a", 0, 0.3007, 0.241], ["F", "4a", 0, 0.3334, 0.7701], ["F", "4a", 0, 0.4687, 0.3755]], "relaxed_in": "PBEsol", "starting_structure": "a measured one from the Crystallography Open Database"}, "notes_on_the_results": {"notes": ["Elastic constants in GPa (atoms relaxed under strains of about 1%, x along a and y in the plane of a and b): C₁₁ = 138, C₁₂ = 45.8, C₁₃ = 66.9, C₂₂ = 72.9, C₂₃ = 38.0, C₃₃ = 79.1, C₄₄ = 18.0, C₅₅ = 40.9, C₆₆ = 27.9.", "A polycrystal, by Hill's mean: bulk modulus 61.3 GPa, shear modulus 24.9 GPa, Young's modulus 65.9 GPa, Poisson's ratio 0.32."]}, "run_times": {"this_calculation": ["Our DFT code, PBEsol relaxation in a fixed cell for the elastic constants, 6 runs (12 atoms, 135 k-points): from 12 s (6 steps) to 23 s (7 steps) on 16 vCPUs, summing to 99 s.", "Our DFT code, PBEsol relaxation in a fixed cell for the elastic constants (12 atoms, 135 k-points, 4 steps): 19 s on 4 vCPUs (AMD EPYC).", "Together these used 28 vCPU-minutes."]}}